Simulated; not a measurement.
{"defect": "a vacancy of O", "passivant": "2 H", "place": "0.1 Å into the amorphous SiO₂ from interface 1, the upper (001) face of Si under SiO₂", "stack": "HfO₂/SiO₂ on Si(001)", "series": ["the passivants of one O vacancy (at O99, a vacancy of O) in a stack of HfO₂/SiO₂ on Si(001), by the passivant", "2 H, at the vacancy that O99 leaves in a stack of HfO₂/SiO₂ on Si(001), and in stacks of the same bonding, by the channel's share of Ge"], "model": "The clean cell has 289 atoms and is 10.9 × 10.9 Å in the plane. It repeats 16 Å of Si, 6 Å of amorphous SiO₂, 10 Å of amorphous HfO₂ and 6 Å of amorphous SiO₂, with no vacuum. The cell is a periodic stack of 16 Å of Si(001), at its own r²SCAN lattice in the plane, and 10 Å of amorphous HfO₂, of about 9.5 g/cm³, with 6 Å of amorphous SiO₂ between them on each side. The channel's two faces have 24 Si–O and 4 Si–H bonds, and 2 Si–Si between their own atoms. The film has just enough oxygen to close every shell. The learned potentials NEP89 and PET-MAD melted the film and cooled it over about 160 ps, with restraints that kept the faces' chosen bonds, the layers and a small dipole, and kept it from crystallising. It was chosen from several such quenches for a clean gap and a weak field in the channel, in r²SCAN. r²SCAN made and undid 24 defects in it, to let it settle, and relaxed its atoms and its period. A real interface has many local structures, and this is only one model.", "method": "Plane-wave PAW DFT in our DFT code, with waves that fade out about a cutoff of 510 eV and end at 561, the one k-point (¼, ¼, ¼) and 0.01 eV of Gaussian smearing. The meta-GGA r²SCAN and the screened hybrid HSE06 each relaxed all the atoms, at a fixed lattice. The learned potential PET-MAD, which knows no charge, relaxed 48 starts of the bare defect and 54 with the passivant, and proposed their forms. Rough neutral single points, and then the relaxed states' orbitals, suggested which charges could be stable with the Fermi level between about -1.6 and 2.7 eV on HSE06's scale below. No charge past ±4 was tried, nor past ±2 in a cell that differs from the clean one only by an O atom or an added H. r²SCAN relaxed the likeliest forms, and any that were built by rule, with the charge +2, 0, −1 or −2 when bare and +2, +1 or 0 with the passivant. In each charge that the bare defect or the passivated one held, it also relaxed any new form among the lowest two that another learned potential found from those forms and 32 or more distortions. For the bare and the passivated defect that search had two rounds, whose starts and forms are counted together, repeats included. The second had more and other distortions, and handed up to twice as many forms to r²SCAN. HSE06 relaxed the lowest of them, and further starts. Each charge's lowest state was then solved again with a free spin and a search for lower electronic states. A charge counts only if it stays at the defect, and its periodic images are removed by this study's own solution of Komsa and Pasquarello's model for layered dielectrics. The single points are only of the charges that HSE06 holds. So small a cell can't show a shallow level. A layer's band edges are calculated apart, in the same functional on a k-mesh, and lined up by the potential at its inner atoms. They are the bulk material's, and lack a thin layer's confinement, though a monolayer's are those of the lone sheet. A crystal's have r²SCAN's shift from spin–orbit coupling, which nothing else has, and a glass's lie in the tails of its bands. No energy has vibrations or temperature.", "known_errors": "Against 10 measured activation energies of H₂'s reaction with dangling bonds and of the H's loss, with zero-point terms, HSE06 was 0.35 eV off on average (16% of their size). That missed our marks, but beat predicting no change between like cases. The others' mean misses were: HISS 0.36 eV (17%), r²SCAN 0.39 eV (18%). At the Si and Ge of a channel, its barriers counted from H₂ in the gas were on average 0.33 eV too low (21%), and its energies to free an H atom 0.48 eV too high (18%). Some of the measured barriers count from H₂ dissolved in the oxide, which could move that first error by 0.1 eV (6%) either way. Those are all in Si, SiGe, SiC or SiO₂, and no other material's, passivant's or step's energy was checked. r²SCAN's anharmonic X–H stretches were on average 2.6% from 12 measured ones, some of them on free surfaces. That failed our check, as it did no better between like cases than predicting no change. Against 10 measured levels of dangling bonds at Si and SiC under SiO₂, HSE06 was 0.58 eV off on average (28% of the gap). That failed our check, as it did no better between like cases than predicting no change. On Si its +1/0 levels were on average 0.31 eV too low (28%), and its 0/−1 levels 0.13 eV too high (12%). On SiC those of a C adatom over a second-layer C, which may not be the measured centre, were 2.01 eV too high (62%). Against 46 measured levels of main-group defects in bulk crystals, placed in the middle of such stacks' channels, HSE06 gave a value for 43, and was 0.13 eV off on average (7% of the gap). That missed our marks, but beat predicting no change between like cases. Against 24 measured levels of transition metals placed likewise, HSE06 was 0.18 eV off on average (13% of the gap). That passed our check. Against 9 measured levels in insulators, which are less surely assigned, HSE06 gave a value for 7, and was 0.54 eV off on average (8% of the insulator's calculated gap), mostly too low. That missed our marks, but beat predicting no change between like cases. Against 36 measured valence offsets at insulators, HSE06 was 0.73 eV off on average (36% of their size), mostly too low. That missed our marks, but beat predicting no change between like cases. HSE06's isotropic hyperfine couplings were a median of 22% from 9 measured ones. That missed our marks, but beat predicting no change between like cases. This stack's HSE06 barrier for holes from Si into amorphous SiO₂, as a mean over its interfaces, is 0.61 eV (14%) under the median of 4 laboratories' measurements. This stack's HSE06 barrier for holes from amorphous HfO₂ into amorphous SiO₂, as a mean over its interfaces, is 0.54 eV (53%) under the median of 2 laboratories' measurements. This stack's HSE06 barrier for electrons from the valence edge of Si into amorphous SiO₂, as a mean over its interfaces, is 0.63 eV (15%) under the median of 2 laboratories' measurements. A 4×4 k-mesh moved r²SCAN's formation energies of seven defects by up to 0.03 eV (about 1%) in a stack on Si that is 12 Å wide, and a Si vacancy's by 0.18 eV (about 5%) in one of 11 Å. The search for forms had one round unless the method says two, and it can miss a lower one, above all in a glass. After one round, a harder search put some charge over 0.1 eV lower in r²SCAN in 18 of 70 random defects, by 0.55 eV on average (19% of those formation energies) and up to 1.3. After two, a third round did so in 8 of 50 others, by 0.47 eV on average (23% of those formation energies) and up to 1.0. A state with fewer than two unpaired electrons had our DFT code's light search for lower electronic states, and its standard one lowered none of 180 such states. In 139 defects, VASP's r²SCAN levels on the same structures differed by 0.02 eV on average (0.8% of the first layer's HSE06 gap). In 73 cases drawn at random, a wider search from another seed found a passivated form over 0.1 eV lower in r²SCAN for 21, by up to 3.44 eV (74% of its binding energy). In 69 cases, VASP's r²SCAN binding energy on the same structures differed by 0.03 eV on average (0.5%).", "notes": ["In HSE06's charge +2 the passivant has left the vacancy's neighbours, and bonds only to O106 and O107. That charge's energies and levels are those of the open vacancy with the passivant beside it.", "In HSE06's charge +1 the passivant has left the vacancy's neighbours, and bonds only to O106 and O107. That charge's energies and levels are those of the open vacancy with the passivant beside it.", "The lone interstitial: In HSE06's charge +1 it brings the new bonds Si47–H290 and Si52–H290. In HSE06's charge −1 it brings the new bond Si52–H290.", "At a level outside the gap of Si, one of the two charges would in time give its carrier to those bands. It stays at the defect here, since this thin cell's gap is wider or its own atoms hold it.", "Bare: In r²SCAN the search found a lower electronic state for charge −2, whose energy is given without a relaxation of its own.", "Bare: The defect may have further levels in its own layer's wider gap, since a charge whose orbital lies in the bands of Si can't be kept on it here."], "conventions": "Edges, levels and orbitals count from each functional's own valence edge of Si, where that layer comes nearest to the bare defect, though a lone interstitial inside that layer counts from the edge at its own place. A built-in field makes that edge vary with depth, which moves any energy that changes the charge. A binding energy is what it takes to remove the passivant, and a reaction energy is negative where passivation gives energy off. An energy at an edge or at mid-gap has the Fermi level there in Si, and each defect in its lowest held charge. Atoms keep their numbers in the clean stack, added ones follow those, and z runs across the layers. Each near atom is at its periodic image nearest the defect, so a bond may cross the cell's edge. An IAO charge is an atom's charge in our DFT code's intrinsic atomic orbitals.", "band_edges_eV": {"HSE06": {"Si": {"valence": 0.0, "conduction": 1.13}, "amorphous SiO₂": {"valence": -3.95, "conduction": 3.52}, "amorphous HfO₂": {"valence": -3.2, "conduction": 2.36}}, "HISS": {"Si": {"valence": 0.0, "conduction": 1.41}, "amorphous SiO₂": {"valence": -4.44, "conduction": 4.1}, "amorphous HfO₂": {"valence": -3.63, "conduction": 2.73}}, "TASK": {"Si": {"valence": 0.0, "conduction": 1.0}, "amorphous SiO₂": {"valence": -3.72, "conduction": 4.77}, "amorphous HfO₂": {"valence": -2.93, "conduction": 2.39}}, "r²SCAN": {"Si": {"valence": 0.0, "conduction": 0.76}, "amorphous SiO₂": {"valence": -3.35, "conduction": 3.01}, "amorphous HfO₂": {"valence": -2.68, "conduction": 1.77}}, "G₀W₀ from HSE06, in the bulk crystal, on HSE06's scale, with no like correction to the defect's levels": {"known_error": "G₀W₀'s edges aren't shown to be better than the hybrids'. It has no vertex terms or vibrations, its gap of Si is 1.41 eV, or 26% over the 1.12 measured at room temperature, and a start from r²SCAN made seven crystals' gaps 6 to 15% narrower.", "Si": {"valence": -0.55, "conduction": 0.86}}}, "binding_energy_eV": {"against 2 free H atoms": {"with both in charge 0": {"HSE06": 4.62, "HISS": 4.77, "r²SCAN": 4.79}, "at the valence edge": {"HSE06": 4.62, "HISS": 4.77, "r²SCAN": 4.79}, "at mid-gap": {"HSE06": 4.62, "HISS": 4.77, "r²SCAN": 4.79}, "at the conduction edge": {"HSE06": 4.62, "HISS": 4.77, "r²SCAN": 4.79}}, "against 2 separate atoms of interstitial H, as found at one place 6.5 Å into the Si": {"at the valence edge, where HSE06 gives that the charge +1": {"HSE06": 1.75, "r²SCAN": 2.17}, "at mid-gap, where HSE06 gives that the charge +1": {"HSE06": 2.88, "r²SCAN": 2.93}, "at the conduction edge, where HSE06 gives that the charge −1": {"HSE06": 2.65, "r²SCAN": 2.91}}}, "reaction_energy_at_mid-gap_eV": {"exchanging atoms with H₂ molecules": {"HSE06": -0.09, "HISS": -0.25, "r²SCAN": -0.12}}, "effect on the gap of Si": {"bare, it is neutral across the gap; with the passivant, it is neutral across the gap": ["HSE06", "HISS", "TASK", "r²SCAN"]}, "lowest_held_charges_as_the_Fermi_level_rises_through_that_gap": {"bare": {"HSE06": ["0"], "HISS": ["0"], "TASK": ["0"], "r²SCAN": ["0"]}, "passivated": {"HSE06": ["0"], "HISS": ["0"], "TASK": ["0"], "r²SCAN": ["0"]}}, "charge_transition_levels_eV": {"bare": {"0/−1, which are never the lowest together in HSE06": {"HSE06": 3.13, "HISS": 3.49, "TASK": 3.34}, "0/−2": {"HSE06": 2.32, "HISS": 2.69, "TASK": 2.38, "r²SCAN": 1.96}, "−1/−2, which are never the lowest together in HSE06": {"HSE06": 1.5, "HISS": 1.89, "TASK": 1.41}}, "passivated": {"+2/+1, which are never the lowest together in HSE06": {"HSE06": 0.09, "HISS": 0.17, "TASK": 0.17, "r²SCAN": -0.14}, "+2/0": {"HSE06": -1.02, "HISS": -1.0, "TASK": -1.47, "r²SCAN": -1.35}, "+1/0, which are never the lowest together in HSE06": {"HSE06": -2.13, "HISS": -2.18, "TASK": -3.12, "r²SCAN": -2.55}}}, "agreement_of_the_functionals": {"spread_of_the_binding_energy_at_mid-gap": "0.17 eV, or 4% of HSE06's binding energy", "all_give_the_reaction_with_the_elements_one_sign": true}, "bare_at_mid-gap_in_HSE06": [{"charge": "0", "net_spin_moment_mu_B": 0, "atoms": [{"atom": "Si96", "bonds_angstrom": {"O107": 1.678, "Si88": 2.386, "Si87": 2.438, "Si95": 2.489}, "bond_angles_degrees": [97.6, 102.7, 105.7, 110.9, 114.8, 123.1], "iao_charge": 0.56, "iao_charge_in_the_clean_stack": 1.08}, {"atom": "Si95", "bonds_angstrom": {"O106": 1.649, "Si84": 2.371, "Si85": 2.403, "Si96": 2.489}, "bond_angles_degrees": [103.1, 103.6, 108.7, 110.1, 112.8, 118.6], "iao_charge": 0.56, "iao_charge_in_the_clean_stack": 1.08}], "distances_across_the_defect_angstrom": {"Si96–Si95": 2.49}, "new_bonds_angstrom": {"Si95–Si96": 2.49}, "largest_move_of_a_host_atom_angstrom": {"within 5 Å": 0.42, "beyond": 0.12}, "included_correction_for_periodic_images_eV": 0.0}], "passivated_in_HSE06": [{"charge": "+2", "net_spin_moment_mu_B": 0, "atoms": [{"atom": "H290", "bonds_angstrom": {"O106": 0.968}, "iao_charge": 0.44}, {"atom": "H291", "bonds_angstrom": {"O107": 0.969}, "iao_charge": 0.45}, {"atom": "Si96", "bonds_angstrom": {"O107": 1.947, "Si88": 2.358, "Si87": 2.403, "Si95": 2.469}, "bond_angles_degrees": [100.6, 106.4, 108.7, 110.3, 113.1, 116.9], "iao_charge": 0.38, "iao_charge_in_the_clean_stack": 1.08}, {"atom": "Si95", "bonds_angstrom": {"O106": 1.862, "Si85": 2.365, "Si84": 2.367, "Si96": 2.469}, "bond_angles_degrees": [97.2, 105.0, 108.8, 112.6, 114.0, 119.1], "iao_charge": 0.41, "iao_charge_in_the_clean_stack": 1.08}], "distances_across_the_defect_angstrom": {"Si96–Si95": 2.47}, "new_bonds_angstrom": {"Si95–Si96": 2.47, "O106–H290": 0.97, "O107–H291": 0.97}, "largest_move_of_a_host_atom_angstrom": {"within 5 Å": 0.43, "beyond": 0.22}, "localised_orbitals": [{"eV": 0.57, "spin": "both", "filling": 0.0, "share_on_the_near_atoms": 0.56, "largest_shares": {"Si96": 0.17, "Si95": 0.12, "Si79": 0.04, "O107": 0.04}}], "included_correction_for_periodic_images_eV": 0.07}, {"charge": "+1", "net_spin_moment_mu_B": 1, "atoms": [{"atom": "H290", "bonds_angstrom": {"O106": 0.968}, "iao_charge": 0.44}, {"atom": "H291", "bonds_angstrom": {"O107": 0.965}, "iao_charge": 0.41}, {"atom": "Si96", "bonds_angstrom": {"Si87": 2.332, "Si88": 2.334, "Si95": 2.341}, "bond_angles_degrees": [105.3, 107.8, 112.2], "iao_charge": 0.04, "iao_charge_in_the_clean_stack": 1.08}, {"atom": "Si95", "bonds_angstrom": {"O106": 1.904, "Si96": 2.341, "Si84": 2.35, "Si85": 2.354}, "bond_angles_degrees": [97.9, 106.9, 107.4, 109.5, 117.1, 117.6], "iao_charge": 0.39, "iao_charge_in_the_clean_stack": 1.08}, {"atom": "O107", "bonds_angstrom": {"H291": 0.965, "Si175": 1.633}, "bond_angles_degrees": [112.2], "iao_charge": -0.84, "iao_charge_in_the_clean_stack": -0.9}], "distances_across_the_defect_angstrom": {"Si96–Si95": 2.34}, "new_bonds_angstrom": {"Si95–Si96": 2.34, "O106–H290": 0.97, "O107–H291": 0.96}, "broken_bonds_angstrom": {"Si96–O107": 2.71}, "largest_move_of_a_host_atom_angstrom": {"within 5 Å": 0.74, "beyond": 0.21}, "hirshfeld_spins": {"Si96": 0.47, "Si95": 0.09}, "hyperfine_couplings_MHz": [{"atom": "Si96", "isotope": "Si-29", "isotropic": -300.3, "principal_values": [-422.7, -240.0, -238.1]}, {"atom": "O107", "isotope": "O-17", "isotropic": -74.5, "principal_values": [-84.9, -69.4, -69.3]}, {"atom": "Si79", "isotope": "Si-29", "isotropic": -73.1, "principal_values": [-77.6, -71.8, -69.8]}, {"atom": "Si95", "isotope": "Si-29", "isotropic": -10.1, "principal_values": [-31.4, -3.1, 4.2]}], "localised_orbitals": [{"eV": -0.36, "spin": "up", "filling": 1.0, "share_on_the_near_atoms": 0.6, "largest_shares": {"Si96": 0.34, "Si95": 0.07}}, {"eV": 0.84, "spin": "down", "filling": 0.0, "share_on_the_near_atoms": 0.57, "largest_shares": {"Si96": 0.25, "Si95": 0.1, "Si79": 0.04, "Si80": 0.04}}], "included_correction_for_periodic_images_eV": 0.03}, {"charge": "0", "net_spin_moment_mu_B": 0, "atoms": [{"atom": "H290", "bonds_angstrom": {"Si96": 1.487}, "iao_charge": -0.15}, {"atom": "H291", "bonds_angstrom": {"Si95": 1.494}, "iao_charge": -0.16}, {"atom": "Si96", "bonds_angstrom": {"H290": 1.487, "O107": 1.667, "Si88": 2.357, "Si87": 2.415}, "bond_angles_degrees": [94.2, 100.3, 105.2, 106.4, 115.0, 129.5], "iao_charge": 0.7, "iao_charge_in_the_clean_stack": 1.08}, {"atom": "Si95", "bonds_angstrom": {"H291": 1.494, "O106": 1.637, "Si84": 2.333, "Si85": 2.381}, "bond_angles_degrees": [100.8, 105.2, 105.3, 107.6, 113.3, 122.8], "iao_charge": 0.71, "iao_charge_in_the_clean_stack": 1.08}], "distances_across_the_defect_angstrom": {"Si96–Si95": 3.89}, "new_bonds_angstrom": {"Si95–H291": 1.49, "Si96–H290": 1.49}, "largest_move_of_a_host_atom_angstrom": {"within 5 Å": 0.72, "beyond": 0.05}, "included_correction_for_periodic_images_eV": 0.0, "near_atoms_angstrom": {"Si96": [0.84, 0.69, -0.14], "H291": [-0.96, -0.91, 0.0], "O107": [0.92, 0.29, 1.48], "Si87": [-0.94, 1.75, -1.37], "H290": [1.78, 1.84, -0.3], "Si88": [1.83, -0.87, -1.6], "Si95": [-2.05, -1.91, -0.22], "O106": [-2.67, -2.19, 1.27], "Si79": [-2.25, 0.47, -2.88], "Si80": [0.42, -2.22, -2.92], "Si85": [-0.89, -3.57, -1.47], "Si84": [-3.67, -0.78, -1.46], "Si78": [0.42, 3.15, -2.8], "O205": [3.3, 0.6, 2.69], "Si75": [3.22, 0.47, -2.94], "O100": [3.4, 2.69, 1.16], "Si160": [-2.53, -3.02, 2.64], "Si89": [3.55, 3.41, -0.31], "Si275": [4.31, 1.71, 2.08], "Si86": [1.88, 4.52, -1.57], "Si83": [4.63, 1.91, -1.73]}}], "hydrogen's_vibrations_in_r²SCAN": {"charge": "0", "stretches_with_only_that_bond's_atoms_moving_per_cm": [{"bond": "Si95–H291", "length_angstrom": 1.494, "with_H": {"harmonic": 2122, "anharmonic_fundamental": 2040}, "with_D": {"harmonic": 1527, "anharmonic_fundamental": 1484}}], "harmonic_modes_of_its_H_with_all_other_atoms_held_per_cm": [593, 615, 778, 824, 2090, 2155], "their_zero_point_energy_eV": {"H": 0.437, "D": 0.309}}, "higher_forms_with_the_passivant": {"charge +2": {"r²SCAN": [{"eV_higher": 0.07, "net_spin_moment_mu_B": 0, "new_bonds_angstrom": {"Si95–Si96": 2.47, "O107–H290": 0.97, "O220–H291": 0.97}}, {"eV_higher": 0.21, "net_spin_moment_mu_B": 0, "new_bonds_angstrom": {"Si95–Si96": 2.49, "O97–H291": 0.98, "O129–H290": 0.97}}, {"eV_higher": 0.26, "net_spin_moment_mu_B": 0, "new_bonds_angstrom": {"Si95–Si96": 2.49, "O129–H291": 0.99, "O220–H290": 0.98}}]}, "charge 0": {"r²SCAN": [{"eV_higher": 0.13, "net_spin_moment_mu_B": 0, "new_bonds_angstrom": {"Si95–H291": 1.48, "Si96–H290": 1.49}}, {"eV_higher": 2.06, "net_spin_moment_mu_B": 0, "new_bonds_angstrom": {"Si96–H290": 1.49, "O106–H291": 0.99}}, {"eV_higher": 2.49, "net_spin_moment_mu_B": 0, "new_bonds_angstrom": {"Si95–H290": 1.49, "O97–H291": 0.98}}, {"eV_higher": 3.02, "net_spin_moment_mu_B": 0, "new_bonds_angstrom": {"Si95–Si96": 2.28, "O106–H290": 0.97, "O107–H291": 0.97}, "broken_bonds_angstrom": {"Si96–O107": 2.83}}, {"eV_higher": 3.93, "net_spin_moment_mu_B": 0, "new_bonds_angstrom": {"O106–H290": 1.0, "O107–H291": 1.02}}, {"eV_higher": 5.59, "net_spin_moment_mu_B": 0, "new_bonds_angstrom": {"O97–H290": 0.98, "O129–H291": 0.98}}]}}, "run_times": ["r²SCAN relaxation in our DFT code, 63 runs (288 to 290 atoms): 105 to 1,275 s each on 16 vCPUs (AMD EPYC, AMD EPYC 9755, Intel Xeon, Intel Xeon 6975P-C).", "search of the defect's forms with the learned potential PET-MAD, 6 runs (288 to 290 atoms): 299 to 848 s each on 16 vCPUs (AMD EPYC).", "r²SCAN single point with a search for lower states in our DFT code, 7 runs (288 to 290 atoms): 184 to 1,424 s each on 32 vCPUs (AMD EPYC).", "r²SCAN rough single points on the proposed forms in our DFT code, 11 runs (288 to 290 atoms): 38 to 411 s each on 16 vCPUs (AMD EPYC, Intel Xeon).", "relaxations with a learned potential, and not DFT, 13 runs (288 to 290 atoms): 6 to 17 s each on one shared H100.", "HSE06 relaxation in our DFT code, 4 runs (289 to 290 atoms): 290 to 1,132 s each on 32 vCPUs (AMD EPYC).", "HSE06 single point with a search for lower states in our DFT code, 4 runs (289 to 290 atoms): 66 to 74 s each on one H100.", "HSE06 relaxation in our DFT code, 6 runs (288 to 290 atoms): 22 to 62 s each on one H200.", "HSE06 single point with a search for lower states in our DFT code, 6 runs (288 to 290 atoms): 65 to 81 s each on one H200.", "HISS single point with a search for lower states in our DFT code, 4 runs (288 to 289 atoms): 81 to 100 s each on one H200.", "TASK single point with a search for lower states in our DFT code, 4 runs (288 to 289 atoms): 215 to 603 s each on 32 vCPUs (AMD EPYC, Intel Xeon).", "r²SCAN single point with a search for lower states in our DFT code, 2 runs (290 atoms): 19 s each on one H100.", "r²SCAN relaxation in our DFT code, 4 runs (290 atoms): 18 to 25 s each on one H100.", "HSE06 relaxation in our DFT code, 3 runs (290 atoms): 22 to 42 s each on one H100.", "HISS single point with a search for lower states in our DFT code, 3 runs (290 atoms): 81 to 97 s each on one H100.", "TASK single point with a search for lower states in our DFT code, 3 runs (290 atoms): 20 s each on one H100.", "r²SCAN displacements of hydrogen in our DFT code (290 atoms): 787 s on 16 vCPUs (AMD EPYC)."]}